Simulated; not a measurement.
{"formula": "FeGeF4", "space_group": "Pmn2_1", "property": "band gap and magnetic moments under pressure", "method": {"name": "r²SCAN+U (U = 2.5 eV on Fe), from cells of slightly less and more volume with the shape and atoms relaxed, at 0 K", "program": "dft", "known_error": "In our tests of r²SCAN on nine mostly stiff crystals without moments, the gap's dE/d ln V was on average 1.0 eV from the measured one and its dE/dP 7 meV per GPa, though a soft crystal's error per GPa can be many times that, and those tests say nothing of a magnet's slopes."}, "notes": ["The remaining notes are on the crystal's structure and ground state.", "In our tests on five chlorides and bromides, the gap in r²SCAN with a U was up to 1.5 eV too narrow. We have tested no fluoride, whose gap may be several eV too narrow.", "r²SCAN+U can choose the wrong magnetic order, or give one to a crystal that really has none."], "caution": "Some of these results are doubtful; see the notes after them.", "values": {"gap_slope_with_pressure_meV_per_GPa": -0.6, "gap_slope_with_log_volume_eV": 0.01, "least_direct_gap_slope_with_log_volume_eV": -0.4, "log_moment_slope_with_log_volume": 0.0, "hydrostatic_bulk_modulus_GPa": 25.0}, "structure": {"cell": {"a": 5.884, "b": 5.479, "c": 5.377}, "sites": [["Fe", "2a", 0, 0.0397, 0], ["Ge", "2a", 0, 0.5914, 0.425], ["F", "2a", 0, 0.3805, 0.0839], ["F", "2a", 0, 0.8063, 0.7304], ["F", "4b", 0.2058, 0.8223, 0.2617]], "relaxed_in": "r²SCAN+U (U = 2.5 eV on Fe)", "starting_structure": "a calculated one from the Alexandria database"}, "ground_state": {"method": "r²SCAN+U", "program": "dft", "energy_above_hull_meV_per_atom": 142, "band_gap_eV": 3.46, "magnetic_order": "antiferromagnetic"}, "notes_on_the_results": {"notes": ["With 2% less and more volume (steps of 0.02 in ln V), and the shape and atoms relaxed, in the same magnetic order, the pressure changes by +0.55 and −0.45 GPa, which is a bulk modulus of 25.0 GPa. Each 1% of volume changes a by 0.49%, b by 0.75% and c by −0.25%.", "The r²SCAN+U gap changes by 0 meV when squeezed and by +1 meV when stretched, so dE/d ln V is 0.01 eV and dE/dP is −0.6 meV per GPa.", "The least direct gap changes by +9 meV when squeezed and by −7 meV when stretched, so its dE/d ln V is −0.40 eV and its dE/dP is 16.0 meV per GPa.", "The integral of the spin density's size, which is 0.66 μB per atom, changes by −0.01% when squeezed and by +0.01% when stretched, so d ln m/d ln V is 0.00.", "A small strain leads to a lower energy, so the structure may be unstable, and these results are for it with its symmetry kept.", "A slope of under 1 eV in the volume is within the method's error, so even its sign is unsure.", "The remaining notes are on the crystal's structure and ground state.", "Another structure of this formula, one from Alexandria in space group C2/c, lies 18 meV per atom below the crystal."]}, "run_times": {"this_property": ["r²SCAN+U relaxation in a fixed cell, 8 runs (12 atoms, 240 k-points, spin-polarised): from 35 s (4 steps) to 2.6 min (5 steps) on 16 vCPUs, summing to 12 min.", "r²SCAN+U single point with band energies, 3 runs (12 atoms, 240 k-points, spin-polarised): from 18 s (bands at 72 k-points) to 24 s (bands at 77 k-points) on 16 vCPUs, summing to 61 s.", "Together these used 3.5 vCPU-hours."]}}